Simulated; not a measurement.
{"formula": "Sr2RhIr3Si4", "space_group": "P-4m2", "property": "electric field gradients and quadrupole couplings", "method": {"name": "r²SCAN", "program": "dft", "known_error": "These runs use's own PAW data, which differ from the ground state's."}, "notes": ["The gradients are for atoms at rest. Vzz is the tensor's principal value of largest size. A coupling is the size of eQVzz/h, for the isotope's tabulated quadrupole moment Q (Stone, IAEA, INDC(NDS)-0833, 2021). A site's number counts its element's sites in the structure's order.", "Spin–orbit coupling is left out, which can move the gradients at and beside Ir. In our tests it moved some heavy elements' by next to nothing, and Bi's in Bi₂Se₃ by over half."], "caution": "Some of these results are doubtful; see the notes after them.", "values": {"sites": {"Sr": {"Vzz_1e21_V_per_m2": 2.16, "asymmetry": 0.3, "isotope": "87Sr", "quadrupole_coupling_size_MHz": 15.9, "highest_NQR_line_MHz": 2.63}, "Rh": {"Vzz_1e21_V_per_m2": 3.47, "asymmetry": 0.0}, "Ir1": {"Vzz_1e21_V_per_m2": 15.5, "asymmetry": 0.0, "Vzz_axis": "along c", "isotope": "191Ir", "quadrupole_coupling_size_MHz": 305, "highest_NQR_line_MHz": 153}, "Ir2": {"Vzz_1e21_V_per_m2": -12.2, "asymmetry": 0.05, "Vzz_axis": "along c (towards a neighbouring Si)", "isotope": "191Ir", "quadrupole_coupling_size_MHz": 241, "highest_NQR_line_MHz": 121}, "Si1": {"Vzz_1e21_V_per_m2": -2.75, "asymmetry": 0.0}, "Si2": {"Vzz_1e21_V_per_m2": -2.66, "asymmetry": 0.0}, "Si3": {"Vzz_1e21_V_per_m2": -1.43, "asymmetry": 0.63}}}, "structure": {"cell": {"a": 4.183, "c": 10.057}, "sites": [["Sr", "2g", 0, 0.5, 0.252], ["Rh", "1a", 0, 0, 0], ["Ir", "1b", 0.5, 0.5, 0], ["Ir", "2g", 0, 0.5, 0.6246], ["Si", "1c", 0.5, 0.5, 0.5], ["Si", "1d", 0, 0, 0.5], ["Si", "2g", 0, 0.5, 0.8779]], "relaxed_in": "r²SCAN", "starting_structure": "a calculated one from the Alexandria database"}, "ground_state": {"method": "r²SCAN", "program": "dft", "energy_above_hull_meV_per_atom": 73, "magnetic_order": "none"}, "notes_on_the_results": {"notes": ["By Löwdin's projections in the DFT code, Ir1's d orbitals hold 8.10 electrons, and dxy + dx²−y² − (dxz + dyz)/2 − dz² is −0.23, with z along the axis of Vzz; Ir2's d orbitals hold 8.16 electrons, and dxy + dx²−y² − (dxz + dyz)/2 − dz² is +0.02, with z along the axis of Vzz. These counts move charge from anions to cations, so they compare only between sites with like neighbours, and to about 0.03 electron. A positive imbalance makes Vzz more positive, but uneven p orbitals, which aren't counted, often outweigh it.", "The gradient at Ir1 and Ir2 is less sure than the known error says.", "At Sr, Rh, Si1, Si2 and Si3, a coarser mesh of k-points may change the gradient by up to a quarter, or by 0.04 × 10²¹ V/m² where it is small."]}, "run_times": {"this_property": ["r²SCAN single point with electric field gradients (10 atoms, 2,250 k-points): 2.5 min on 4 vCPUs (Intel Xeon).", "r²SCAN single point with electric field gradients on a coarser k-mesh as a check (10 atoms, 1,024 k-points): 84 s on 4 vCPUs (Intel Xeon).", "r²SCAN single point (10 atoms, 486 k-points): 32 s on 4 vCPUs (AMD EPYC).", "Together these used 18 vCPU-minutes."]}}